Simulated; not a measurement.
{"formula": "PdPt3Se8", "space_group": "R-3m", "property": "orbital make-up of the electronic states", "method": {"name": "r²SCAN+rVV10, with Löwdin's projections of the states", "program": "our DFT code", "known_error": "In our tests on 61 crystals, our DFT code and VASP agreed within 0.05 eV on a centre and 1 point on a share nine times in ten, but another choice of orbitals often changes a share by 10 to 60% of itself, and typically moves a centre by 0.1 eV, or by 0.3 for an early metal's d and 0.7 for a metal's p."}, "notes": ["Our DFT code projects the states on free atoms' orbitals, made orthogonal by Löwdin's method, and our own script averages over energy, so counts and shares are approximate.", "A shell's centre is the mean energy of the middle 80% of its filled states, over all its element's atoms, and its marks are the means around their 10% and 90% points. Its count includes its share of the bonds, so a formally empty shell has one too.", "Energies are from the Fermi level, and states are counted down to −12 eV, or −17 for Se 4p. A shell may have gaps between its marks, so its centre is a mean and needn't be a level. Weight in a distant band can pull a mark far out, and the centre too.", "Densities of states are of both spins, and are converged to about 5%, except beside narrow peaks and in dips. Those at the Fermi level are averaged over about 0.1 eV, so beside a steep edge they take in its tail.", "The rest of the states lies in shells that aren't named, such as most elements' outer s, or in no orbital, as between the atoms. Most metals' empty p shells aren't projected on, so their neighbours' counts and shares take in part of that weight.", "These states are calculated without spin–orbit coupling, which would split Pt 5d and Se 4p."], "caution": "The crystal's structure or ground state is in some doubt; see the notes after the results.", "structure": {"cell": {"a": 7.375, "c": 17.226}, "sites": [["Pd", "3a", 0, 0, 0], ["Pt", "9e", 0.5, 0, 0], ["Se", "6c", 0, 0, 0.2564], ["Se", "18h", 0.1662, 0.8338, 0.5897]], "relaxed_in": "r²SCAN+rVV10", "starting_structure": "a calculated one from the Alexandria database"}, "values": {"filled_shells": {"Pd 4d": {"electrons_per_atom": 8.7, "centre_eV": -4.09, "lower_mark_eV": -5.7, "upper_mark_eV": -2.3}, "Pt 5d": {"electrons_per_atom": 8.4, "centre_eV": -4.2, "lower_mark_eV": -6.0, "upper_mark_eV": -1.9}, "Se 4p": {"electrons_per_atom": 4.3, "centre_eV": -3.44, "lower_mark_eV": -6.1, "upper_mark_eV": -0.9}}, "states_at_the_fermi_level_per_eV_per_atom": 0.062, "mean_states_per_eV_per_atom_in_ranges_from_the_fermi_level": {"−1.5 to 0 eV": 0.49, "−0.3 to 0 eV": 0.13, "0 to 0.3 eV": 0.054, "0 to 1.5 eV": 0.44}, "shares_at_the_fermi_level_percent": {"Se 4p": 89, "Pd 4d": 7, "Pt 5d": 2, "the rest": 3}, "states_at_the_fermi_level_per_eV_per_atom_of_its_element": {"Pd 4d": 0.05, "Pt 5d": 0.005, "Se 4p": 0.083}}, "ground_state": {"method": "r²SCAN+rVV10", "program": "our DFT code", "energy_above_hull_meV_per_atom": 18, "magnetic_order": "none"}, "repeats": [{"of": "the analysis of the shells", "report": ["Our own script projected VASP's r²SCAN+rVV10 states of our DFT code's structure on free atoms' orbitals, made orthogonal by Löwdin's method, so counts and shares are approximate.", "Filled states per atom, of the shells that this analysis covers, with their centre, and in brackets their mean energies around the 10% and the 90% mark: Pd 4d, 8.7 electrons at −4.08 eV (−5.74 to −2.30); Pt 5d, 8.4 electrons at −4.20 eV (−5.97 to −1.95); Se 4p, 4.3 electrons at −3.44 eV (−6.13 to −0.95).", "Energies are from the Fermi level, and states are counted down to −12 eV, or −17 for Se 4p. A shell may have gaps between its marks, and a little weight in a distant band can pull either one far out."]}, {"of": "the analysis of the Fermi level", "report": ["Our own script projected VASP's r²SCAN+rVV10 states of our DFT code's structure on free atoms' orbitals, made orthogonal by Löwdin's method, so counts and shares are approximate.", "States at the Fermi level, per eV and per atom of each element: Pd 4d 0.050, Pt 5d 0.005 and Se 4p 0.083. So the states there are 7% Pd 4d, 2% Pt 5d, 89% Se 4p and 2% in other orbitals.", "All the states, of both spins, per eV and atom: 0.062 at the Fermi level. Below it they average 0.133 over 0.3 eV and 0.490 over 1.5 eV, and above it 0.051 and 0.438.", "Within 1.5 eV of the Fermi level, and averaged over about 0.1 eV, that density is highest (1.06) at the lower end of that range. It is lowest (0.044) at +0.10 eV."]}], "notes_on_the_results": {"notes": ["Within 1.5 eV of the Fermi level the density of states, per eV and atom and averaged over about 0.1 eV, is highest (1.05) at the lower end of that range. Within 1.5 eV of the Fermi level it is lowest (0.045) at +0.10 eV.", "The remaining notes are on the crystal's structure and ground state.", "The crystal's relaxation began in space group C2/m with 12 atoms in the primitive cell, and ended within 0.03 Å of the higher symmetry of space group R-3m.", "The ground state's bands, in r²SCAN+rVV10, touch or overlap only slightly, and that functional can close a real gap."]}, "run_times": {"this_property": ["Our DFT code, r²SCAN+rVV10 single point with density of states (12 atoms, 6×6×6 k-mesh, 11×11×11 k-mesh for the density of states): 44 s on 16 vCPUs (AMD EPYC)."]}}